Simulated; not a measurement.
{"formula": "CaCoF5", "space_group": "C2/m", "property": "refractive index and optical absorption", "method": {"name": "r²SCAN+U by independent particles, moved to HSE06's gap, without excitons, local fields, phonons or spin–orbit coupling", "program": "dft", "known_error": "We have no test on magnets, and in our tests on 54 other crystals with direct gaps over 1.2 eV, it missed the refractive index measured below the gap by 3% on average."}, "notes": ["In a magnet one shift for all transitions is crude, and those within an ion's own shell, which colour many such crystals, are missing.", "The onsets share the error of HSE06's gap. In our tests on 44 magnetic insulators of 3d metals, HSE06 missed the measured gap, mostly an edge of absorption, by 0.7 eV on average, and was usually too wide.", "The remaining notes are on the crystal's structure and ground state.", "In our tests on five chlorides and bromides, the gap in r²SCAN with a U was up to 1.5 eV too narrow. We have tested no fluoride, whose gap may be several eV too narrow.", "r²SCAN+U can choose the wrong magnetic order, or give one to a crystal that really has none."], "structure": {"cell": {"a": 10.341, "b": 3.854, "c": 6.508, "beta": 128.37}, "sites": [["Ca", "2a", 0, 0, 0], ["Co", "2d", 0, 0.5, 0.5], ["F", "2c", 0, 0, 0.5], ["F", "4i", 0.2735, 0, 0.289], ["F", "4i", 0.4896, 0, 0.1899]], "relaxed_in": "r²SCAN+U (U = 2.3 eV on Co)", "starting_structure": "a calculated one from the Open Quantum Materials Database"}, "values": {"refractive_index_at_long_wavelengths": 1.5, "electronic_permittivity": 2.24, "refractive_index_at_589_nm": 1.52, "refractive_index_at_589_nm_by_polarisation": {"along c": 1.47, "along b": 1.51, "perpendicular to the bc plane": 1.57}, "birefringence_at_long_wavelengths": 0.092, "birefringence_at_589_nm": 0.103, "abbe_number": 34, "onset_of_direct_absorption_at_1_per_μm_eV": 4.83, "onset_above_band_gap_eV": 0.31, "onset_of_direct_absorption_at_10_per_μm_eV": 5.48, "direct_absorption_at_589_nm_per_μm": 0, "efficiency_of_an_ideal_solar_cell_0.5_μm_thick_by_direct_absorption_percent": 0.0}, "ground_state": {"method": "r²SCAN+U", "program": "dft", "energy_above_hull_meV_per_atom": 23, "magnetic_order": "antiferromagnetic"}, "notes_on_the_results": {"notes": ["Every transition is moved up by 1.65 eV, which makes the least direct gap 4.56 eV, as in HSE06. The band gap in HSE06 is 4.51 eV, and without phonons nothing is absorbed between the two.", "The transition across r²SCAN+U's least direct gap is weak: its Kane energy 2|p|²/m is 0.01 eV, as a mean over polarisations. That is summed over the 2 transitions within about 0.03 eV of the lowest. The first transition at that point whose mean Kane energy is 1 eV or more lies 2.36 eV higher.", "Some polarisation reaches 1 per μm at 4.57 eV, and at 5.20 eV all of them do, a spread of 0.63 eV. The first polarisation lies nearly perpendicular to the bc plane and the last at 20° from c, 89° apart. In between, the strongest absorption falls back to 0.84 per μm, at 4.79 eV.", "Up to 12 eV, the mean ε₂, smoothed by 0.1 eV, has peaks of 3.4 at 5.7 eV, 1.4 at 7.0 eV, 2.0 at 8.0 eV and 0.56 at 9.1 eV.", "The remaining notes are on the crystal's structure and ground state.", "The crystal's relaxation began in space group P-1 with 7 atoms in the primitive cell, and ended within 0.03 Å of the higher symmetry of space group C2/m.", "The crystal lies 23 meV per atom above another structure of this formula, one from OQMD in space group C2/c."]}, "run_times": {"this_property": ["HSE06 single point with band energies (14 atoms, 45 k-points, bands at 10 k-points, spin-polarised): 34 s on 16 vCPUs (AMD EPYC).", "r²SCAN+U single point with independent-particle optics (14 atoms, 225 k-points, 126 bands, k·p interpolation between the k-points, spin-polarised): 74 s on 16 vCPUs (AMD EPYC).", "r²SCAN+U single point with independent-particle optics (14 atoms, 225 k-points, 1 k-point for the optics, 43 empty bands, spin-polarised): 71 s on 16 vCPUs (AMD EPYC).", "Together these used 48 vCPU-minutes."]}}